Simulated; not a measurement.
{"formula": "LaBO3", "space_group": "P2_1/m", "property": "Seebeck coefficient against doping and temperature", "of": {"carriers": "holes"}, "method": {"name": "Boltzmann equation at a constant relaxation time, on HSE06's bands with spin–orbit coupling, as our own script fitted them to its levels and r²SCAN's", "program": "The DFT code and BoltzTraP2 26.3.1", "known_error": "In our only tests with gaps over 1 eV in r²SCAN, on three oxides and TiCoSb, whose gaps reach 2.2 eV, it fell short of all 14 measured coefficients, typically by a third."}, "notes": ["BoltzTraP2 interpolated the bands from 278 k-points that symmetry leaves distinct, and misses further points near the edges by about 1 meV.", "Each mass is that of one parabolic band with as many holes and the same conductivity or Seebeck coefficient.", "The values without an axis are for grains of all orientations side by side. In so low a symmetry the axes are the conductivity's principal ones, which are found anew at each doping and temperature.", "While one sign of carrier conducts, the coefficient depends on how the relaxation time changes with energy, and not on its length. The second set of values has scattering in proportion to the density of states, which in doped crystals missed measurements by more, nearly always falling short, and sometimes had the wrong sign.", "The highest power factor is sought among the dopings of 10¹⁷ to 10²¹ per cm³ that give the coefficient the carriers' own sign, and leave the Fermi level within 0.5 eV of the gap.", "Doping only moves the Fermi level in the static crystal's bands, which is crude at 10²¹ per cm³. Phonon drag and polarons are left out, and whether the crystal can be so doped or so heated isn't calculated.", "The remaining notes are on the crystal's structure and ground state.", "A real form can lie above another if it is made at high pressure or temperature. DFT can also misrank two forms, as r²SCAN puts rutile above anatase, and hcp Co above bcc.", "The gap in r²SCAN is typically 20 to 30% too narrow, by our tests."], "structure": {"cell": {"a": 4.188, "b": 5.09, "c": 6.339, "beta": 107.87}, "sites": [["La", "2e", 0.12, 0.25, 0.2756], ["B", "2e", 0.4974, 0.25, 0.753], ["O", "2e", 0.8264, 0.25, 0.8836], ["O", "4f", 0.3421, 0.0173, 0.6721]], "relaxed_in": "r²SCAN", "starting_structure": "a measured one from the Crystallography Open Database"}, "values": {"net_doping_per_cm3": [1e+18, 1e+19, 1e+20, 1e+21], "seebeck_coefficient_microvolt_per_K": {"300 K": [569, 372, 184, 54], "600 K": [660, 462, 268, 104], "900 K": [715, 516, 320, 142]}, "seebeck_coefficient_with_scattering_by_density_of_states_microvolt_per_K": {"300 K": [516, 320, 141, 24], "600 K": [605, 407, 214, 52], "900 K": [654, 456, 260, 81]}, "seebeck_coefficient_by_axis_microvolt_per_K": {"best conducting": {"300 K": [568, 371, 184, 56], "600 K": [658, 460, 266, 109], "900 K": [721, 523, 327, 151]}, "second": {"300 K": [569, 372, 185, 53], "600 K": [663, 465, 271, 99], "900 K": [709, 511, 314, 133]}, "third": {"300 K": [570, 373, 184, 51], "600 K": [657, 459, 264, 94], "900 K": [707, 509, 312, 131]}}, "conductivity_over_relaxation_time_1e18_per_ohm_m_s": {"300 K": [0.02, 0.2, 1.9, 17], "600 K": [0.018, 0.18, 1.8, 16], "900 K": [0.016, 0.16, 1.6, 14]}, "conductivity_over_relaxation_time_by_axis_1e18_per_ohm_m_s": {"best conducting": {"300 K": [0.028, 0.27, 2.7, 24], "600 K": [0.025, 0.25, 2.5, 23], "900 K": [0.023, 0.23, 2.3, 21]}, "second": {"300 K": [0.027, 0.27, 2.6, 23], "600 K": [0.025, 0.25, 2.5, 22], "900 K": [0.022, 0.22, 2.2, 19]}, "third": {"300 K": [0.0047, 0.047, 0.46, 4.0], "600 K": [0.0043, 0.043, 0.43, 3.6], "900 K": [0.0038, 0.038, 0.37, 3.2]}}, "fermi_level_below_the_valence_band_top_eV": {"300 K": [-0.11, -0.05, 0.03, 0.18], "600 K": [-0.27, -0.15, -0.02, 0.17], "900 K": [-0.46, -0.28, -0.09, 0.14]}, "conductivity_mass_in_electron_masses": {"300 K": [1.4, 1.4, 1.5, 1.7], "600 K": [1.5, 1.5, 1.6, 1.8], "900 K": [1.7, 1.7, 1.7, 2.0]}, "seebeck_mass_in_electron_masses": {"300 K": [1.8, 1.8, 1.8, 1.8], "600 K": [1.8, 1.8, 1.8, 1.9], "900 K": [1.8, 1.9, 1.9, 1.9]}, "highest_power_factor_over_relaxation_time_1e10_W_per_m_K2_s": {"300 K": 7.0, "600 K": 18, "900 K": 29}, "doping_at_that_power_factor_per_cm3": {"300 K": 2e+20, "600 K": 5e+20, "900 K": 8e+20}, "seebeck_coefficient_at_that_power_factor_microvolt_per_K": {"300 K": 138, "600 K": 143, "900 K": 157}, "gap_of_these_bands_eV": 6.22}, "ground_state": {"method": "r²SCAN", "program": "dft", "energy_above_hull_meV_per_atom": 16, "magnetic_order": "none"}, "notes_on_the_results": {"notes": ["The bands are r²SCAN's, corrected by a fit to HSE06's own levels at 105 k-points. Near the edges the fit misses a point that is left out of it by about 19 meV, on average.", "The bands have a gap of 6.22 eV, against a gap of 4.76 eV in r²SCAN with spin–orbit coupling. HSE06 places f bands only roughly, so these results would be unreliable if the narrow f bands of La lay near a band edge, which this calculation doesn't tell.", "Within 0.3 eV of their top, the valence bands have maxima at the zone-boundary point k = (0.5, 0, 0) (one valley). Here k is in the reciprocal axes of the conventional cell. Near the conduction band's bottom the fit misses one of HSE06's own levels by 27 meV. Valleys with a barrier of under 15 meV between them count as one.", "The remaining notes are on the crystal's structure and ground state.", "The crystal lies 16 meV per atom above another structure of this formula, a measured one (COD 2208746) in space group Pnma."]}, "run_times": {"this_property": ["r²SCAN+SOC single point with band energies, 5 runs (10 atoms, 72 k-points): from 6 s (bands at 17 k-points) to 20 s (bands at 145 k-points) on 16 vCPUs (AMD EPYC), summing to 61 s.", "Gaussian-process model of a hybrid's correction to the bands, 5 runs: 1 to 5 s each on 4 vCPUs (AMD EPYC), summing to 14 s.", "HSE06+SOC single point with band energies, 4 runs (10 atoms, 40 k-points, light settings): from 36 s (bands at 20 k-points) to 48 s (bands at 28 k-points) on 16 vCPUs (AMD EPYC), summing to 2.8 min.", "BoltzTraP2, band interpolation and Boltzmann transport (10 atoms, 10 bands, 278 irreducible k-points): 7 s on 4 vCPUs (AMD EPYC).", "BoltzTraP2, band interpolation and search for valleys (10 atoms, 10 bands, 278 irreducible k-points): 3 s on 4 vCPUs (AMD EPYC).", "Together these used 62 vCPU-minutes."]}}